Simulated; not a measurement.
{"material": "amorphous Hf₇₃Si₂₇ oxynitride with 48% N", "nominal_atomic_percent": {"Hf": 27.94, "N": 29.63, "O": 32.1, "Si": 10.33}, "how_its_cells_were_made": "The learned potential PET-MAD-S 1.6 cooled 6 melts of about 102 atoms (starting temperature 4300 to 4500 K) at 95 to 99 K/ps, with its pressure corrected to DFT's, to 45% of their starting temperature, and then to 300 K in a few ps. VASP, in r²SCAN+rVV10 without spin, then relaxed each glass's atoms and volume at 0 K. Springs kept the hot anions from pairing. So fast a quench leaves more disorder than a real glass has, and the composition may really crystallise or unmix.", "cell": "Number 3 of 6. One cell's values scatter about the glass's.", "atoms_in_the_cell": {"Hf": 28, "N": 30, "O": 31, "Si": 10}, "structure": {"method": "A learned potential's quench, last relaxed in r²SCAN+rVV10 by our DFT code.", "cubic_cell_side_angstrom": 10.66, "positions_angstrom": {"Hf": [[9.38, 10.03, 4.57], [2.65, 5.9, 1.81], [5.85, 3.27, 8.02], [2.25, 9.68, 5.42], [7.88, 2.98, 0.56], [7.39, 5.56, 5.27], [5.33, 6.53, 7.76], [5.46, 9.89, 9.74], [5.82, 8.75, 4.49], [8.66, 6.89, 2.21], [0.04, 10.15, 9.3], [7.71, 8.64, 7.01], [10.64, 6.72, 4.61], [2.97, 2.0, 8.05], [9.03, 4.69, 7.87], [7.54, 7.55, 9.82], [1.74, 1.42, 2.72], [9.38, 3.32, 3.38], [0.53, 3.54, 10.45], [10.49, 7.28, 7.49], [2.14, 5.12, 7.57], [8.41, 1.11, 8.6], [0.28, 1.85, 6.11], [8.86, 10.41, 1.42], [0.82, 8.94, 2.23], [0.43, 6.86, 10.56], [4.17, 1.24, 5.18], [4.93, 3.68, 2.91]], "N": [[2.62, 5.33, 3.88], [8.85, 9.72, 8.39], [4.01, 1.3, 9.97], [1.11, 6.38, 6.24], [0.98, 8.28, 8.9], [7.42, 9.18, 0.44], [0.69, 2.98, 3.92], [6.42, 7.32, 5.9], [6.68, 1.14, 9.81], [3.5, 9.23, 9.55], [6.79, 4.88, 7.25], [0.09, 5.62, 8.76], [6.14, 8.49, 8.39], [4.87, 9.1, 0.96], [9.11, 1.47, 4.88], [1.74, 2.28, 0.85], [6.14, 1.8, 4.37], [2.32, 10.38, 1.18], [2.26, 7.75, 1.04], [9.01, 5.53, 3.63], [6.02, 6.25, 9.87], [4.42, 4.97, 1.4], [3.35, 2.71, 3.77], [8.15, 1.67, 2.23], [2.37, 1.04, 6.35], [5.93, 3.54, 10.11], [6.58, 10.15, 2.89], [9.26, 8.82, 2.87], [5.58, 2.06, 1.69], [1.4, 5.16, 0.49]], "O": [[10.32, 1.12, 7.88], [8.84, 3.22, 9.38], [2.84, 0.1, 3.8], [2.86, 8.67, 6.98], [3.91, 5.92, 6.3], [8.5, 7.0, 8.15], [4.18, 7.54, 4.09], [1.58, 3.36, 8.67], [9.59, 8.22, 5.75], [0.37, 10.41, 5.61], [7.09, 4.73, 1.38], [7.79, 3.61, 4.79], [4.57, 9.96, 5.4], [1.22, 8.38, 4.14], [0.17, 6.9, 2.21], [3.23, 6.67, 8.59], [2.07, 3.67, 6.07], [9.96, 3.46, 6.76], [4.79, 1.81, 7.04], [6.66, 7.6, 2.64], [9.51, 0.86, 10.45], [10.39, 9.15, 0.44], [9.2, 5.84, 6.14], [4.01, 4.01, 8.08], [9.68, 3.62, 1.32], [7.49, 9.84, 5.43], [1.7, 0.71, 9.28], [0.04, 0.23, 2.76], [7.39, 2.02, 6.98], [5.39, 5.12, 4.33], [9.04, 6.62, 0.23]], "Si": [[6.58, 1.18, 2.81], [6.32, 8.96, 1.72], [4.0, 6.06, 4.69], [2.15, 3.76, 4.44], [2.67, 8.24, 8.51], [2.48, 0.99, 0.05], [5.76, 5.02, 0.33], [5.39, 1.99, 10.64], [7.58, 2.07, 5.33], [3.24, 9.04, 0.57]]}}, "density": {"method": "The volume that VASP's r²SCAN+rVV10 gave after the learned potential's quench.", "known_error": "It was 4% from the measured density (root mean square) in 45 oxide glasses and dense films.", "g_per_cm3": 8.49}, "thermal_conductivity": {"method": "Calculated by the harmonic theory of Allen and Feldman, in r²SCAN+rVV10 without spin, by our plane-wave PAW DFT code. That relaxed the cell's atoms again at its volume, to 0.003 eV/Å, and found its force constants by perturbation theory, at 500 eV and Γ. They were interpolated to 4×4×4 wavevectors, with the long-ranged forces of the Born charges. A mode's diffusivity sums its couplings to the others by the heat flux, and we gave that sum's delta function a Gaussian's standard deviation of 1.3 meV, which is four spacings of the lower half of the modes. The modes have Bose–Einstein statistics, and the structure is frozen at every temperature. Anharmonicity, the long free paths of sound waves, any electrons' heat and a film's interfaces are left out.", "known_error": "It usually reads low, and it failed its check on films. For about 55 bulk oxide glasses at room temperature, it gave a median 0.8 of the measured value, and 0.65 to 1.1 for eight in ten. About a quarter of those were measured as diffusivities, which we multiplied by our own heat capacities. For 19 oxide and nitride films the median was 0.8 too, but that range was 0.5 to 1.6, and it predicted the changes between one laboratory's films no better than assuming none. In–Zn and In–Ga–Zn oxides read 0.45 to 0.75, and no oxide of Hf or Zr could be checked. Other temperatures are nearly unchecked, and the cold values can be much lower still, as Si₃N₄'s was at 100 K.", "at_300_k_w_per_m_k": 0.762, "along_x_y_and_z_at_300_k_w_per_m_k": [0.76, 0.755, 0.772], "by_temperature_w_per_m_k": {"100 K": 0.365, "150 K": 0.503, "200 K": 0.614, "250 K": 0.699, "300 K": 0.762, "400 K": 0.846, "500 K": 0.894, "600 K": 0.924}}, "dielectric_response": {"method": "Perturbation theory in r²SCAN+rVV10 by our DFT code, on a shifted 2×2×2 mesh, with the ions' part from the harmonic modes at Γ. One soft mode can dominate that part in a cell.", "known_error": "These weren't themselves checked against measurements. In 356 oxide cells both constants were a median 2% above those of a method in VASP, whose static constant erred by about 25% against measured oxides. That one was 1.6 to 1.8 times too high for five of nine films with much La or Zr, and only 0.4 to 0.6 of the four highest measured constants, those of Nb₂O₅, SrTa₂O₆, LaLuO₃ and a bismuth borate.", "electronic_dielectric_constant": 5.28, "static_dielectric_constant": 21.6, "mean_born_charges_e": {"Hf": 4.84, "N": -3.0, "O": -2.56, "Si": 3.41}}, "run_times": ["r²SCAN+rVV10 relaxation, perturbation theory with a field and Allen–Feldman sums in our DFT code (99 atoms): 787 s on 16 vCPUs (AMD EPYC)."]}